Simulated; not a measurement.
{"step": "AlH(CH3)2Cl* + RhCl2* → AlH(CH3)Cl* + Rh(CH3)Cl2*", "face": "RhAl(110)", "about": "Part of a network of reactions for the thermal atomic layer deposition of RhAl on itself. The slab was cut from the crystal at rev-vdW-DF2's lattice (a = 2.990 Å), and is 6.4 Å thick, with its lowest 50% of atoms held and Al and Rh outermost. In rev-vdW-DF2 it had the lowest surface energy of 8 endings of 5 low-index faces that aren't polar, each in its smallest cell, at chemical potentials midway between those of the film's equilibria with its two neighbouring solids. In rev-vdW-DF2's tests of this slab with Cl, CO and an adatom, a finer k-mesh than the energies' moved an energy of adsorption by up to 0.04 eV (2.3%), a wider cell (where the site was the same) by 0.009 eV (0.5%), and more held layers by 0.06 eV (3.7%), where the percentages are of those energies' mean size.", "method": "Plane-wave PAW DFT in our DFT code. rev-vdW-DF2 made the structures and vibrations, from starts that learned potentials proposed, and r²SCAN+rVV10, optB88-vdW and RPBE are single points on those structures. optB88-vdW is close kin to rev-vdW-DF2, so their agreement shows little, and RPBE has no dispersion, so it binds large fragments too weakly. A star marks what is adsorbed. Each fragment is alone in its cell on a clean face, where a film that grows is crowded and rough. Energies are electronic, with no zero-point energy unless they say so. The slab is Al32Rh32, with its lowest 32 atoms held, in a cell of 1.01 nm² by 25 Å, with a dipole correction. Its k-mesh is 2×2 shifted for structures and 3×3 for energies, which are extrapolated from a Gaussian smearing of 0.2 eV. Each energy had a search for lower electronic states. rev-vdW-DF2's also tested for a magnet, and the other methods have spin only where it found one. Wavenumbers are with the slab held still, so by the reduced mass the stretch of a bond to one of its atoms is too low, by up to about half where that atom is much the lighter. Reactants and products are each at their lowest found, and apart, from runs that aren't among those timed here. Atoms count as bonded within 1.22 times the sum of their covalent radii plus 0.1 Å, and hollows of different stacking aren't told apart.", "search": "The learned potential PET-MAD began 18 scans and 40 guesses with the bonds half made, and refined the lowest, which it also tried at 24 other places. Another learned potential climbed from 32 copies of the lowest tops. A second search began from a low pose of AlH(CH3)2Cl* that DFT had relaxed. DFT tried 3 of the lowest paths, and a lower one may exist. Moves between sites and conformers are taken to be faster than the step. One calculator jumped between all these structures, which is the likely cause of any warning on its trajectory's energy.", "known_errors": ["Against 15 barriers of small molecules on Ru, Rh, Ir and NiAl, derived from measurements (three are those of functionals that match molecular beams, one of them RPBE), the mean absolute error was 0.41 eV (46% of the mean size) in rev-vdW-DF2, 0.50 (55%) in r²SCAN+rVV10, 0.35 (39%) in optB88-vdW and 0.16 (18%) in RPBE. On average rev-vdW-DF2 put the 7 from the gas 0.56 eV (77%) too low, the 5 splittings on the surface 0.29 eV (31%) too low and the 3 recombinations 0.28 eV (22%) too high. In rev-vdW-DF2, 29 differences between them of over 0.2 eV (0.87 on average) were 58% off, and 86% had the right sign. So rev-vdW-DF2 missed our pass mark (0.2 eV and 25%, with differences under 50% off and 85% right in sign). RPBE met it. Trends between faces are barely tested. No measured case had a halogen, a precursor or a large ligand, or was on Mo or a silicide.", "In all 26 whole reactions that were checked against tabulated enthalpies (of metal halides, carbonyls and RuO₄), all four methods put the way from the gaseous precursor to the film too far uphill, by a mean 1.6 to 1.9 eV a molecule (47% to 57% of the mean size). Their spread doesn't show this error, and how it's shared among the steps is unknown.", "A random 162 steps were searched again on PET-MAD alone, about three times as hard and from another seed. In rev-vdW-DF2 its top was over 0.1 eV lower (about 14% of a typical barrier) in 24, and that much higher in 11. Only 10 of the lower ones were converged saddles that lead to the products, and those were at most 0.5 eV lower.", "As a test of the program alone, VASP made r²SCAN+rVV10 single points on the same structures for 1099 steps of smaller fragments without spin. Its barriers differed from our DFT code's by a mean 0.004 eV (0.6% of their mean size), and by at most 0.03."], "outcome": "The top is a saddle that was converged on DFT's forces, with a negative curvature along its mode. DFT relaxations from its two sides gave the structures before and after it. Those could stop at 0.05 eV/Å, so either may be a shelf and no true minimum.", "top_above_the_reactants_eV": {"rev-vdW-DF2": 1.12, "r²SCAN+rVV10": 1.13, "optB88-vdW": 1.08, "RPBE": 1.29, "range": "0.21 eV, 18% of their mean size (0.05 eV without RPBE)"}, "reaction_energy_eV": {"rev-vdW-DF2": 0.1, "r²SCAN+rVV10": 0.19, "optB88-vdW": 0.07, "RPBE": -0.06, "range": "0.25 eV, 238% of their mean size (0.12 eV without RPBE)", "signs": "differ, but only by RPBE's"}, "rates": {"about": "By transition-state theory, at kT/h over the highest in free energy of the top and the two sides, with no tunnelling, diffusion or count of equivalent paths. Where two fragments meet, a constant is per site, and is to be multiplied by both coverages. The adsorbate's atoms vibrate harmonically on a rigid slab, with imaginary modes and those under 50 cm⁻¹ raised to that, which understates the entropy of what is loosely bound.", "°C": [200, 300, 400], "forward": {"rev-vdW-DF2_zero_point_change_to_the_top_eV": 0.0, "rev-vdW-DF2_prefactor_over_the_top_at_300_°C_per_s": "3.8e+12", "log10_rate_constant_per_s": {"rev-vdW-DF2": [0.7, 2.8, 4.2], "r²SCAN+rVV10": [0.6, 2.7, 4.2], "optB88-vdW": [1.1, 3.2, 4.6], "RPBE": [-1.2, 1.2, 2.9], "range": [2.3, 2.0, 1.7], "range_without_RPBE": [0.5, 0.5, 0.4]}}, "backward": {"rev-vdW-DF2_zero_point_change_to_the_top_eV": -0.03, "rev-vdW-DF2_prefactor_over_the_top_at_300_°C_per_s": "7.3e+11", "log10_rate_constant_per_s": {"rev-vdW-DF2": [1.3, 3.1, 4.4], "r²SCAN+rVV10": [2.2, 3.9, 5.1], "optB88-vdW": [1.5, 3.3, 4.6], "RPBE": [-2.2, 0.2, 2.0], "range": [4.4, 3.7, 3.1], "range_without_RPBE": [0.9, 0.8, 0.7]}}}, "in_rev-vdW-DF2": {"apart": {"AlH(CH3)2Cl*": "Al to 2 Al and 2 Rh; C to 1 Rh; Cl to 1 Al; H to 1 Rh", "RhCl2*": "Rh to 2 Al and 2 Rh; Cl to 1 Rh (×2)", "AlH(CH3)Cl*": "Al to 2 Al and 2 Rh; Cl to 1 Al; H to 1 Rh", "Rh(CH3)Cl2*": "Rh to 2 Al and 2 Rh; Cl to 1 Rh (×2)"}, "along_the_path": {"before": {"eV_against_the_top_on_the_structures_mesh": -0.67, "parting_Al1–C6_Å": 1.97, "forming_C6–Rh12_Å": 3.85, "bonded": "Al to 1 Al and 1 Rh; Cl to 1 Rh; H to 1 Rh; Rh to 2 Al and 2 Rh; Cl to 1 Al and 1 Rh (×2)"}, "top": {"eV_against_the_top_on_the_structures_mesh": 0.0, "parting_Al1–C6_Å": 2.26, "forming_C6–Rh12_Å": 2.31, "bonded": "Al to 1 Rh; Cl to 1 Rh (×2); H to 1 Rh; Rh to 2 Al and 2 Rh; Cl to 1 Al and 1 Rh"}, "after": {"eV_against_the_top_on_the_structures_mesh": -0.61, "parting_Al1–C6_Å": 4.07, "forming_C6–Rh12_Å": 2.08, "bonded": "Al to 1 Al and 2 Rh; Cl to 1 Rh; H to 1 Rh; Rh to 2 Al and 2 Rh; Cl to 1 Al and 1 Rh (×2)"}}, "at_the_top": {"bonds_to_the_slab_Å": {"Al1–Rh(s)": [2.56], "Cl10–Rh(s)": [2.73], "H11–Rh(s)": [1.64], "Rh12–Al(s)": [2.39, 2.55], "Rh12–Rh(s)": [2.95, 3.08], "Cl13–Al(s)": [2.57], "Cl13–Rh(s)": [2.71], "Cl14–Rh(s)": [2.53]}, "own_bonds_Å": {"Al1–C2": 1.96, "Al1–C6": 2.26, "Al1–Cl10": 2.29, "Al1–H11": 2.0, "C6–Rh12": 2.31, "Rh12–Cl13": 2.4, "Rh12–Cl14": 2.36}, "bader_charge_e": -1.4, "bader_charges_e": {"Al1": 2.16, "C2": -0.71, "C6": -0.56, "Cl10": -0.74, "Rh12": -0.34, "Cl13": -0.54, "Cl14": -0.45}, "work_function_eV": {"clean": 5.05, "with_it": 4.91}, "d_band_centre_of_the_bonded_atoms_when_clean_eV": -1.61, "largest_move_of_a_slab_atom_Å": 0.17, "wavenumbers_cm-1": "434i 42 49 64 66 83 107 120 133 140 147 152 161 178 184 217 217 236 253 275 299 319 547 578 611 642 659 727 787 844 1169 1263 1352 1384 1387 1799 2892 2920 2998 3003 3084 3128", "structure_Å": "Al1 0.00 0.00 2.38; C2 1.43 -0.89 3.39; H3 1.18 -0.88 4.47; H4 2.40 -0.38 3.26; H5 1.56 -1.94 3.08; C6 -0.02 2.14 3.12; H7 -1.10 1.94 3.10; H8 0.45 2.29 4.09; H9 0.62 2.07 2.23; Cl10 -1.87 -1.31 2.59; H11 -1.15 1.03 1.11; Rh12 -0.46 4.04 1.88; Cl13 1.82 4.78 2.14; Cl14 -2.74 3.51 2.15; Rh(s) -0.24 0.47 -0.13; Rh(s) -1.97 -1.89 -0.07; Al(s) -1.06 2.94 -0.15; Al(s) 0.54 5.47 0.02; Rh(s) -2.01 5.46 -0.19; Rh(s) 1.53 2.91 -0.19; Rh(s) 3.19 5.32 -0.14; Rh(s) -3.70 3.03 -0.14"}}, "notes_on_the_results": {"doubts": ["AlH(CH3)2Cl* is 1.09 eV higher in rev-vdW-DF2 in the lowest pose found with no bond past the usual limit."]}, "run_times": ["a search for a fragment's poses with the learned potential PET-MAD (75 atoms): 332 s on 16 vCPUs (Intel Xeon).", "a search for a step's saddles with the learned potential PET-MAD, 2 runs (78 atoms): 1,488 to 3,526 s each on 16 vCPUs (AMD EPYC, Intel Xeon).", "rev-vdW-DF2 search for a saddle and its ends in our DFT code, with the learned potential PET-MAD choosing the steps, 3 runs (78 atoms): 444 to 5,758 s each on 16 vCPUs (AMD EPYC, Intel Xeon).", "rev-vdW-DF2 relaxation of a slab in our DFT code (64 atoms): 21 s on 16 vCPUs (AMD EPYC).", "rev-vdW-DF2 single point on a slab in our DFT code, with a search for lower electronic states, 3 runs (64 to 78 atoms): 12 to 316 s each on 16 vCPUs (AMD EPYC, Intel Xeon).", "r²SCAN+rVV10 single point on a slab in our DFT code, with a search for lower electronic states, 2 runs (64 to 78 atoms): 72 to 268 s each on 16 vCPUs (AMD EPYC, Intel Xeon).", "optB88-vdW single point on a slab in our DFT code, with a search for lower electronic states, 2 runs (64 to 78 atoms): 21 to 33 s each on 16 vCPUs (AMD EPYC).", "RPBE single point on a slab in our DFT code, with a search for lower electronic states, 2 runs (64 to 78 atoms): 18 to 33 s each on 16 vCPUs (AMD EPYC).", "searches for saddles and their ends with a learned potential, and not DFT (78 atoms): 34 s on one shared H100.", "rev-vdW-DF2 force constants of an adsorbate by finite differences in our DFT code, 3 runs (78 atoms): 363 to 471 s each on 16 vCPUs (AMD EPYC, Intel Xeon)."]}